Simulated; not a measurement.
{"formula": "Ba4Ti11O26", "space_group": "P1", "property": "relaxed structure and formation energy", "method": {"name": "r²SCAN", "program": "dft", "known_error": "On oxides and halides in our tests, it missed measured formation enthalpies by 0.07 eV per atom and volumes by 1% on average. Its competing phases and elements may have used any of our builds. Put on one zero, their energies agreed within 0.13 meV per atom in nine of ten, but about one magnetic run in fifty ended in another state."}, "notes": ["A learned potential took the relaxation's first steps, and DFT finished it. No distortion of lower symmetry was looked for, except any that an order of spins or orbitals brings, so the crystal may be unstable against one.", "The hull is built from a list of measured and predicted phases of these elements, in the same method. Most of those were relaxed by a learned potential and then loosely by DFT, which in a few left the potential's cell as it was.", "In our tests the cohesive energies of 22 transition metals missed by 0.4 eV per atom on average, and a compound carries its elements' errors in proportion.", "A label such as Ba1 counts that element's sites, in the structure's order.", "The formation energy is relative to bcc Ba, ω-Ti (lower in r²SCAN than its usual form) and O₂ molecules.", "The relaxed crystal is itself among the listed phases, one from the Materials Project.", "In a wide-gap oxide of Ti, V, Nb, Ta, Mo or W, the gap in r²SCAN is typically 0 to 15% below the measured edge of absorption, by our tests."], "caution": "Some of these results are doubtful; see the notes after them.", "structure": {"cell": {"a": 7.769, "b": 7.886, "c": 9.938, "alpha": 91.8, "beta": 113.01, "gamma": 104.22}, "sites": [["Ba", "1a", 0, 0, 0], ["Ba", "1a", 0.1627, 0.798, 0.4339], ["Ba", "1a", 0.5135, 0.9904, 0.0004], ["Ba", "1a", 0.6832, 0.7987, 0.4357], ["Ti", "1a", 0.041, 0.5591, 0.7904], ["Ti", "1a", 0.1557, 0.2394, 0.6748], ["Ti", "1a", 0.2349, 0.6603, 0.127], ["Ti", "1a", 0.3424, 0.4285, 0.4612], ["Ti", "1a", 0.3741, 0.3995, 0.0114], ["Ti", "1a", 0.4549, 0.1422, 0.3256], ["Ti", "1a", 0.5479, 0.5709, 0.7954], ["Ti", "1a", 0.6503, 0.2376, 0.6721], ["Ti", "1a", 0.843, 0.4253, 0.4583], ["Ti", "1a", 0.8507, 0.4028, 0.0109], ["Ti", "1a", 0.9528, 0.1406, 0.3227], ["O", "1a", 0.0328, 0.0519, 0.5282], ["O", "1a", 0.0934, 0.3872, 0.4763], ["O", "1a", 0.1059, 0.4229, 0.9874], ["O", "1a", 0.1617, 0.7554, 0.9326], ["O", "1a", 0.2218, 0.1618, 0.8493], ["O", "1a", 0.2239, 0.1773, 0.3409], ["O", "1a", 0.2826, 0.4999, 0.803], ["O", "1a", 0.3049, 0.5651, 0.3143], ["O", "1a", 0.3487, 0.9048, 0.2291], ["O", "1a", 0.3955, 0.2408, 0.1456], ["O", "1a", 0.4095, 0.3001, 0.6545], ["O", "1a", 0.4582, 0.6211, 0.115], ["O", "1a", 0.4684, 0.6308, 0.6014], ["O", "1a", 0.5314, 0.0482, 0.524], ["O", "1a", 0.5847, 0.3776, 0.4704], ["O", "1a", 0.5935, 0.4145, 0.9676], ["O", "1a", 0.6493, 0.78, 0.89], ["O", "1a", 0.7216, 0.1649, 0.8478], ["O", "1a", 0.7217, 0.1772, 0.3461], ["O", "1a", 0.7829, 0.4999, 0.8015], ["O", "1a", 0.812, 0.5632, 0.3306], ["O", "1a", 0.8547, 0.9266, 0.2346], ["O", "1a", 0.8853, 0.2496, 0.1446], ["O", "1a", 0.9158, 0.3058, 0.6661], ["O", "1a", 0.973, 0.6416, 0.6161], ["O", "1a", 0.982, 0.6253, 0.115]], "relaxed_in": "r²SCAN", "before_relaxation": {"source": "a calculated one from the Materials Project", "space_group": "P1", "cell": {"a": 7.846, "b": 7.978, "c": 10.039, "alpha": 91.87, "beta": 112.98, "gamma": 104.19}, "sites": [["Ba", "1a", 0, 0, 0], ["Ba", "1a", 0.1665, 0.7991, 0.4382], ["Ba", "1a", 0.5146, 0.9959, 0.0005], ["Ba", "1a", 0.6858, 0.7991, 0.4381], ["Ti", "1a", 0.0423, 0.5613, 0.7906], ["Ti", "1a", 0.1566, 0.2426, 0.6742], ["Ti", "1a", 0.2367, 0.6623, 0.1281], ["Ti", "1a", 0.3442, 0.4309, 0.4627], ["Ti", "1a", 0.3734, 0.4008, 0.0098], ["Ti", "1a", 0.455, 0.1449, 0.3249], ["Ti", "1a", 0.5498, 0.5712, 0.7975], ["Ti", "1a", 0.6519, 0.2406, 0.6707], ["Ti", "1a", 0.8441, 0.4258, 0.4574], ["Ti", "1a", 0.8527, 0.403, 0.0098], ["Ti", "1a", 0.9548, 0.1423, 0.323], ["O", "1a", 0.0338, 0.055, 0.5279], ["O", "1a", 0.0948, 0.3901, 0.4761], ["O", "1a", 0.1063, 0.4249, 0.9853], ["O", "1a", 0.163, 0.7576, 0.9323], ["O", "1a", 0.2208, 0.1629, 0.8475], ["O", "1a", 0.226, 0.1802, 0.3417], ["O", "1a", 0.2841, 0.5014, 0.8035], ["O", "1a", 0.3079, 0.5692, 0.3161], ["O", "1a", 0.3485, 0.9069, 0.2282], ["O", "1a", 0.3928, 0.2429, 0.1442], ["O", "1a", 0.4104, 0.302, 0.6533], ["O", "1a", 0.4586, 0.6215, 0.1149], ["O", "1a", 0.4702, 0.6327, 0.6041], ["O", "1a", 0.5335, 0.0515, 0.5225], ["O", "1a", 0.586, 0.3805, 0.4692], ["O", "1a", 0.5929, 0.4107, 0.966], ["O", "1a", 0.6499, 0.7802, 0.8934], ["O", "1a", 0.7221, 0.1649, 0.8446], ["O", "1a", 0.7217, 0.1801, 0.3423], ["O", "1a", 0.7845, 0.5019, 0.8018], ["O", "1a", 0.8152, 0.5674, 0.3313], ["O", "1a", 0.858, 0.9276, 0.2356], ["O", "1a", 0.8889, 0.2492, 0.1423], ["O", "1a", 0.9165, 0.3082, 0.6644], ["O", "1a", 0.975, 0.6429, 0.6164], ["O", "1a", 0.9834, 0.6243, 0.1153]]}}, "values": {"formation_energy_eV_per_atom": -3.356, "energy_above_hull_meV_per_atom": 35, "cohesive_energy_eV_per_atom": 6.61, "band_gap_eV": 3.28, "density_g_per_cm3": 4.61, "volume_Å3_per_atom": 13.12, "magnetic_order": "none", "dimensions_of_bonding": 3, "is_polar": true, "nearest_neighbours_Å": {"Ti–O": 1.68, "Ba–O": 2.59}, "neighbours": {"Ba1": "11 O at 2.62 to 3.25 Å", "Ba2": "11 O at 2.67 to 3.22 Å", "Ba3": "9 O at 2.59 to 3.15 Å [2 more O at 3.28 to 3.30 Å]", "Ba4": "10 O at 2.67 to 3.12 Å [1 more O at 3.28 Å]", "Ti1, Ti2, Ti5, Ti7, Ti8 and Ti10": "6 O at 1.71 to 2.28 Å [TiO₆ octahedron, uneven bonds, angles 75 to 111°]", "Ti3, Ti4 and Ti6": "6 O at 1.82 to 2.14 Å [TiO₆ octahedron, uneven bonds, angles 79 to 101°]", "Ti9 and Ti11": "6 O (1 at 1.68 to 1.72 and 5 at 1.93 to 2.22 Å) [TiO₆ octahedron, uneven bonds, angles 77 to 106°]", "O1, O5, O18 and O25": "2 Ti (1 at 1.77 to 1.82 and 1 at 2.03 to 2.18 Å) (105 to 110° apart) and 2 Ba at 2.73 to 2.88 Å", "O2": "4 Ti at 1.95 to 2.27 Å and 1 Ba at 3.22 Å", "O3, O7, O11, O15, O20 and O24": "4 Ti at 1.99 to 2.28 Å", "O4, O13 and O14": "2 Ti at 1.84 to 2.04 Å (105 to 111° apart) and 2 Ba at 2.71 to 2.96 Å", "O6": "3 Ti (1 at 1.94, 1 at 1.99 and 1 at 2.07 Å) and 2 Ba at 3.14 and 3.22 Å", "O8, O10 and O23": "2 Ti at 1.81 to 1.95 Å (162 to 167° apart) and 2 Ba at 2.81 to 2.94 Å", "O9": "2 Ti at 1.90 and 1.97 Å (179° apart) and 4 Ba at 2.95 to 3.06 Å", "O12 and O26": "2 Ti at 1.83 to 1.88 Å (104 to 105° apart) and 2 Ba at 3.03 to 3.19 Å", "O16": "3 Ti (2 at 1.90 and 1 at 2.11 Å)", "O17 and O21": "1 Ti at 1.68 to 1.71 Å and 2 Ba at 2.59 to 2.67 Å", "O19": "3 Ti (1 at 1.95, 1 at 1.98 and 1 at 2.02 Å) and 1 Ba at 3.12 Å", "O22": "1 Ti at 1.72 Å and 4 Ba at 2.88 to 2.98 Å"}, "shortest_distances_of_other_pairs_Å": {"Ti–Ti": 2.92, "Ba–Ti": 3.43, "Ba–Ba": 3.73}, "lowest_mixture_of_other_formulas": [{"formula": "Ba4Ti13O30", "space_group": "Cmce", "share_of_atoms": 0.892, "formation_energy_eV_per_atom": -3.389, "structure_is_from": "the Materials Project"}, {"formula": "BaTiO3", "space_group": "R3m", "share_of_atoms": 0.108, "formation_energy_eV_per_atom": -3.408, "structure_is_from": "the Materials Project"}], "energy_above_that_mixture_meV_per_atom": 35}, "notes_on_the_results": {"notes": ["Through their 11 O, Ba1 and Ba2 each share faces with 3 Ba and 5 Ti, and corners with 2 Ba and 8 Ti. Through its 9 O, Ba3 shares faces with 3 Ba and 1 Ti, edges with 4 Ti, and corners with 2 Ba and 5 Ti. Through its 10 O, Ba4 shares faces with 3 Ba and 3 Ti, edges with 2 Ti, and corners with 2 Ba and 6 Ti. Through its 6 O, each Ti shares faces with 0 to 4 Ba, edges with 0 to 1 Ba and 3 to 6 Ti, and corners with 0 to 5 Ba and 2 to 4 Ti (Ti–O–Ti 150 to 179°).", "Another structure of this formula, one from the Materials Project in space group P1 too but with its atoms arranged differently, lies 12 meV per atom below the crystal. That structure has a formation energy of −3.369 eV per atom and 13.0 Å³ per atom, and is listed with 41 atoms in its primitive cell. On its own mesh of k-points, that structure's gap is 3.0 eV in r²SCAN.", "No moments survive from a start with parallel spins.", "Whether the band gap is direct is left open, since the calculated cell is nearly 2 copies of a smaller one, whose bands it folds together."]}, "run_times": {"relaxation_and_ground_state": ["The learned potential PET-MAD, first guess at the structure, which DFT may not use (41 atoms): 32 s on 4 vCPUs (AMD EPYC).", "r²SCAN single point, 2 runs (41 atoms): 33 s (18 k-points, spin-polarised) and 61 s (80 k-points) on 16 vCPUs (AMD EPYC).", "r²SCAN relaxation (41 atoms, 18 k-points, 7 steps): 43 s on 16 vCPUs (AMD EPYC).", "r²SCAN single point with band energies, 2 runs (41 atoms, 18 k-points): 46 s (bands at 54 k-points) and 65 s (bands at 106 k-points) on 16 vCPUs (AMD EPYC).", "Together these used 68 vCPU-minutes."]}}